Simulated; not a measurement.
{"formula": "Ca2ZnHfS5", "space_group": "Cmc2_1", "property": "elastic stiffness", "method": {"name": "r²SCAN, from the stresses under strains of about 1% with the atoms relaxed, at 0 K", "program": "dft", "known_error": "In our tests of r²SCAN on semiconductors and insulators without moments, the bulk modulus was typically 6% from the measured one (167 crystals), and the shear modulus 4%, mostly too high (57)."}, "notes": ["The constants are the independent ones, in Voigt's notation, with x along a and y in the plane of a and b.", "The first three moduli are a polycrystal's, as Hill's means of Reuss's and Voigt's bounds, and they give the sound speeds and the Debye temperature. The hydrostatic bulk modulus is a single crystal's, in the limit of zero pressure. The minimum conductivity is Cahill's estimate of what vibrations alone would carry in the same solid fully disordered, at high temperature, and isn't the crystal's.", "An elastically stable crystal can still have unstable vibrations.", "The values leave out spin–orbit coupling.", "The remaining notes are on the crystal's structure and ground state.", "The gap in r²SCAN is typically 20 to 30% too narrow, by our tests."], "values": {"bulk_modulus_GPa": 46.5, "shear_modulus_GPa": 29.9, "young_modulus_GPa": 73.9, "poisson_ratio": 0.24, "elastically_stable": true, "elastic_constants_GPa": {"C11": 134, "C12": 26.1, "C13": 21.2, "C22": 103, "C23": 32.5, "C33": 52.2, "C44": 23.9, "C55": 32.5, "C66": 32.4}, "density_g_per_cm3": 4.18, "hydrostatic_bulk_modulus_GPa": 43.1, "bulk_modulus_bounds_GPa": [43.1, 49.9], "shear_modulus_bounds_GPa": [28.1, 31.7], "universal_anisotropy_index": 0.81, "bulk_over_shear_modulus": 1.55, "young_moduli_along_x_y_z_GPa": [123, 81.7, 40.7], "linear_compressibilities_along_x_y_z_per_TPa": [4.34, 3.87, 15.0], "longitudinal_sound_speed_km_per_s": 4.55, "transverse_sound_speed_km_per_s": 2.68, "mean_sound_speed_km_per_s": 2.97, "debye_temperature_K": 318, "minimum_lattice_thermal_conductivity_W_per_m_K": 0.71}, "structure": {"cell": {"a": 3.786, "b": 16.506, "c": 12.327}, "sites": [["Ca", "4a", 0, 0.0935, 0], ["Ca", "4a", 0, 0.1255, 0.3484], ["Zn", "4a", 0, 0.4407, 0.222], ["Hf", "4a", 0, 0.2172, 0.6355], ["S", "4a", 0, 0.0617, 0.6134], ["S", "4a", 0, 0.2751, 0.9922], ["S", "4a", 0, 0.2958, 0.274], ["S", "4a", 0, 0.3663, 0.6622], ["S", "4a", 0, 0.4998, 0.3865]], "relaxed_in": "r²SCAN", "starting_structure": "a calculated one from the Alexandria database"}, "ground_state": {"method": "r²SCAN", "program": "dft", "energy_above_hull_meV_per_atom": 62, "magnetic_order": "none"}, "run_times": {"this_property": ["r²SCAN relaxation in a fixed cell for the elastic constants, 7 runs (18 atoms, 81 k-points): from 17 s (3 steps) to 47 s (6 steps) on 16 vCPUs (AMD EPYC), summing to 4.3 min."]}}